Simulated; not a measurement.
{"formula": "Cu8SiSe6", "space_group": "Pmn2_1", "property": "point defect", "of": {"defect": "Cu on Si's site"}, "method": {"name": "DD-RSH-CAM supercell at one k-point, with the atoms held where r²SCAN left them after a search in PBEsol, and corrected for its size", "program": "VASP 6.6.1, with our DFT code for the band gap and the permittivities, our DFT code for the step to the valence-band top, and pydefect 0.10.1 for the correction", "known_error": "This sort of defect wasn't checked systematically, but donors' levels deeper than 0.1 eV were 0.4 eV from measured ones on average, and anion vacancies' 0.2 eV. Any check of this hybrid's levels against measurement, here or in the notes, used r²SCAN's step from the supercell's highest filled level to the valence-band top. None was repeated with the hybrid's own step, which is used here. That step is calculated in our DFT code, and is taken to be the same in VASP."}, "notes": ["Where Cu has a partly filled d or f shell, its levels are less sure, since its structures and spins come from semilocal functionals, and a hybrid too can misplace such a shell.", "Each charge's spin was chosen at a k-point that splits degenerate levels, and in PBEsol unless another came close there, so a higher one may be the true one. Only the nearest neighbours are listed, so longer bonds may be left out.", "The remaining notes are on the crystal's structure and ground state.", "r²SCAN puts Cu's and Ag's filled d levels too high, so such a compound's gap is typically 0.6 to 1.1 eV too narrow, and can close."], "caution": "Some of these results are doubtful; see the notes after them.", "values": {"host_band_gap_eV": 1.57, "stable_charges": [0, -1, -2], "transition_levels": [{"charges": "0/-1", "above_valence_band_eV": null, "below_conduction_band_eV": null}, {"charges": "-1/-2", "above_valence_band_eV": 0.39, "below_conduction_band_eV": 1.18}]}, "structure": {"cell": {"a": 7.23, "b": 7.201, "c": 10.213}, "sites": [["Cu", "2a", 0, 0.0866, 0], ["Cu", "2a", 0, 0.2516, 0.442], ["Cu", "4b", 0.2176, 0.601, 0.8134], ["Cu", "4b", 0.1886, 0.6492, 0.1274], ["Cu", "4b", 0.1868, 0.0032, 0.2069], ["Si", "2a", 0, 0.7547, 0.4762], ["Se", "2a", 0, 0.2838, 0.207], ["Se", "2a", 0, 0.5035, 0.6096], ["Se", "2a", 0, 0.7589, 0.9555], ["Se", "2a", 0, 1.0077, 0.6029], ["Se", "4b", 0.2396, 0.2519, 0.8557]], "relaxed_in": "r²SCAN", "starting_structure": "a measured one from the Crystallography Open Database"}, "ground_state": {"method": "r²SCAN", "program": "our DFT code", "energy_above_hull_meV_per_atom": 74, "magnetic_order": "none"}, "notes_on_the_results": {"notes": ["By its imaginary polar vibration the perfect crystal would distort at 0 K, and these numbers are for the undistorted form.", "Charges from +1 to −3 were calculated, in a supercell of 60 atoms whose images lie 10.2 Å apart. There, at one mean-value k-point, away from Γ, VASP relaxed 16 defect structures with PBEsol, and then, with r²SCAN, the best at each charge that the defect held. A relaxation stops, often at its first step in the second functional, once it is predicted to gain under 4 meV more in the first or 8 meV in the second, and that gain is counted. One that runs out of steps may have up to 50 meV left. The size correction (after Kumagai and Oba) uses a static permittivity taken as 16.4 to 18.5 by axis. In our DFT code's perturbation theory with r²SCAN a polar vibration is imaginary, at 25i cm⁻¹, so the crystal has no static permittivity of its own, and that vibration is taken as real and very soft.", "VASP then ran DD-RSH-CAM on four of the defect's structures and on the perfect cell, with the atoms held. Those are the states that were stable in r²SCAN or might become so, with any other spin that lay lowest in PBEsol but that neither of the two could hold, and the hybrid hasn't tested any other charge. The valence-band top is the perfect cell's highest level, moved by DD-RSH-CAM's own step from its k-point to the true top, and the gap of 1.6 eV is DD-RSH-CAM's by our DFT code. The step from the perfect cell's highest filled level to the valence-band top is 0.30 eV, by two DD-RSH-CAM runs in our DFT code on r²SCAN's structures: the perfect supercell at its one k-point, and the crystal's own cell on a k-mesh. Having only one k-point shifts that level, usually downwards through the exact exchange, and counting the step from it cancels that error. DD-RSH-CAM's share of exact exchange falls from 100% at short range to 9% at long range, which is the inverse of the crystal's electronic permittivity, and is half way between at 0.4 Å. In our tests DD-RSH-CAM gives Cu₂O its measured gap, but makes those of CuCl, CuBr and CuI 0.5 to 0.8 eV too wide.", "A carrier is widely spread in the hybrid. In so small a cell its exchange with itself and the size correction then make its level too deep, so that isn't settled. In our tests such acceptors came out 0.15 to 0.35 eV deeper than measured.", "As the Fermi level rises through the gap, the defect's charge goes from 0 to −1, then −2. (0/−1) isn't settled, and came out 0.23 eV above the valence-band top and 1.34 eV below the conduction-band bottom. (−1/−2) lies 0.39 eV above the valence-band top and 1.18 eV below the conduction-band bottom. No positive state was found to be stable in the gap.", "At a charge of −2, with one unpaired electron and 67% of the atoms' spin on one Cu, it has 4 Se at 2.29 to 2.44 Å and 1 Cu at 2.56 Å, where Si had 4 Se at 2.23 to 2.26 Å, and lies 0.4 Å off the site, and 3 Cu atoms have moved 0.8 to 1.0 Å towards the defect's site. At a charge of −1, with two unpaired electrons and 58% of the atoms' spin on one Cu and three Se, it has 4 Se at 2.28 to 2.37 Å and 1 Cu at 2.53 Å, where Si had 4 Se at 2.23 to 2.26 Å, and lies 0.3 Å off the site, and 3 Cu atoms have moved 1.0 to 1.1 Å towards the defect's site. At a charge of 0, with one unpaired electron and 58% of the atoms' spin on one Cu and two Se, it has 4 Se at 2.29 to 2.36 Å and 1 Cu at 2.55 Å, where Si had 4 Se at 2.23 to 2.26 Å, and lies 0.3 Å off the site, and 3 Cu atoms have moved 1.0 to 1.1 Å towards the defect's site.", "At a charge of −2, DD-RSH-CAM leaves a force of 0.8 eV/Å, net of any in the perfect cell, on an atom, so that state might gain up to some tenths of an eV by relaxing. At a charge of 0 a carrier has a wide orbital, which in so small a cell gains up to 0.16 eV too much by exchange with itself, so it may be bound that much less."]}, "run_times": {"this_property": ["Our DFT code, r²SCAN DFPT permittivity and Born charges with their ground state (30 atoms, 72 k-points, further k-points of its own for the field's response): 14 min on 16 vCPUs (Intel Xeon).", "Our DFT code, RPA@r²SCAN dielectric matrix at one q-point with its ground state (30 atoms, 2 k-points, 2,218 empty bands, 100 eV screening cutoff): 83 s on 16 vCPUs (AMD EPYC).", "Our DFT code, DD-RSH-CAM single point (30 atoms, 36 k-points): 16 min on 32 vCPUs (Intel Xeon).", "Our DFT code, DD-RSH-CAM's screened stand-in single point with band energies (30 atoms, 36 k-points, bands at 2 k-points): 11 min on 32 vCPUs (Intel Xeon).", "Our DFT code, r²SCAN single point (30 atoms, 24 k-points): 47 s on 4 vCPUs (AMD EPYC).", "Our DFT code, HSE06 single point with band energies (30 atoms, 36 k-points, bands at 2 k-points): 11 min on 32 vCPUs (AMD EPYC).", "Our DFT code, r²SCAN single point with band energies (30 atoms, 32 k-points, bands at 4 k-points): 61 s on 4 vCPUs (AMD EPYC).", "Our DFT code, r²SCAN DFPT Γ-point phonons, permittivity and Born charges with their ground state (30 atoms, 72 k-points, further k-points of its own for the field's response): 12 min on 16 vCPUs (AMD EPYC).", "Our DFT code, r²SCAN DFPT Γ-point phonons with their ground state (30 atoms, 280 k-points): 26 min on 16 vCPUs (AMD EPYC).", "pydefect, finite-size charge corrections, 20 runs: 2 to 3 s each on 4 vCPUs, summing to 42 s.", "Our DFT code, DD-RSH-CAM single point of the perfect supercell for the step to the valence-band top (60 atoms, 1 k-point): 30 s on 16 vCPUs (Intel Xeon).", "Our DFT code, DD-RSH-CAM single point with band edges for the step to the valence-band top (30 atoms, 48 k-points): 1.9 min on 16 vCPUs (Intel Xeon).", "Its runs, timed or not, include those on the perfect crystal, and the semilocal search for the defect's structures."]}}